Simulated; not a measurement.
{"formula": "Ag3AsS4", "space_group": "Pmn2_1", "property": "point defect", "of": {"defect": "interstitial Ag"}, "method": {"name": "HSE06 supercell at one k-point, with the atoms held where r²SCAN left them after a search in PBEsol, and corrected for its size", "program": "VASP 6.6.1, with our DFT code for the band gap and the permittivities, and pydefect 0.10.1 for the correction", "known_error": "This sort of defect wasn't checked systematically, but donors' levels deeper than 0.1 eV were 0.3 eV from measured ones on average, and anion vacancies' 0.5 eV."}, "notes": ["Charges from +3 to −1 were calculated, in a supercell of 48 atoms whose images lie 9.6 Å apart. There, at one mean-value k-point, away from Γ, VASP relaxed nine defect structures with PBEsol, and then, with r²SCAN, the best at each charge that the defect held. A relaxation stops, often at its first step in the second functional, once it is predicted to gain under 4 meV more in the first or 8 meV in the second, and that gain is counted. One that runs out of steps may have up to 50 meV left. The size correction (after Kumagai and Oba) uses a static permittivity of 9.7 to 10.3 by axis.", "Where Ag has a partly filled d or f shell, its levels are less sure, since its structures and spins are r²SCAN's, and a hybrid too can misplace such a shell.", "Only its likeliest places were calculated, so a lower one may have been missed. Only the nearest neighbours are listed, so longer bonds may be left out.", "The remaining notes are on the crystal's structure and ground state.", "r²SCAN puts Cu's and Ag's filled d levels too high, so such a compound's gap is typically 0.6 to 1.1 eV too narrow, and can close."], "values": {"host_band_gap_eV": 1.56, "stable_charges": [1, -1], "transition_levels": [{"charges": "+1/-1", "above_valence_band_eV": 1.36, "below_conduction_band_eV": 0.21}]}, "structure": {"cell": {"a": 7.817, "b": 6.987, "c": 6.615}, "sites": [["Ag", "2a", 0, 0.1495, 0], ["Ag", "4b", 0.2327, 0.3096, 0.46], ["As", "2a", 0, 0.8143, 0.4792], ["S", "2a", 0, 0.1029, 0.6101], ["S", "2a", 0, 0.8132, 0.1485], ["S", "4b", 0.2294, 0.6592, 0.5839]], "relaxed_in": "r²SCAN", "starting_structure": "a measured one from the Crystallography Open Database"}, "ground_state": {"method": "r²SCAN", "program": "our DFT code", "energy_above_hull_meV_per_atom": 0, "magnetic_order": "none"}, "notes_on_the_results": {"notes": ["VASP then ran HSE06 on three of the defect's structures and on the perfect cell, with the atoms held. Those are the states that were stable in r²SCAN or might become so, and the hybrid hasn't tested any other charge. The valence-band top is the perfect cell's highest level, moved by r²SCAN's step from its k-point to the true top, and the gap of 1.6 eV is HSE06's by our DFT code.", "As the Fermi level rises through the gap, the defect's charge goes from +1 to −1. (+1/−1) lies 1.36 eV above the valence-band top and 0.21 eV below the conduction-band bottom. It takes more than one electron at once (negative U), and there the charge 0 lies 0.16 eV higher.", "Counting from the valence-band top, the study from r²SCAN's energies, in the same gap, has (+1/−1) at 1.21 eV.", "At a charge of +1, it has 6 S at 2.69 to 3.16 Å and 3 Ag at 2.79 to 2.98 Å. At a charge of −1, it has 4 S at 2.45 to 2.92 Å and 3 Ag at 2.78 to 2.94 Å, and one Ag atom has moved 0.9 Å away from it."]}, "run_times": {"this_property": ["Our DFT code, r²SCAN single point (16 atoms, 36 k-points): 10 s on 4 vCPUs (AMD EPYC).", "Our DFT code, HSE06 single point with band energies (16 atoms, 54 k-points, bands at 2 k-points): 3.8 min on 16 vCPUs (AMD EPYC).", "Our DFT code, r²SCAN single point with band energies (16 atoms, 54 k-points, bands at 4 k-points): 17 s on 4 vCPUs (AMD EPYC).", "Our DFT code, r²SCAN DFPT Γ-point phonons, permittivity and Born charges with their ground state (16 atoms, 72 k-points, 294-point k-mesh for the density and further k-points of its own for the field's response): 5.4 min on 16 vCPUs (AMD EPYC).", "pydefect, finite-size charge corrections, 12 runs: 2 to 3 s each on 4 vCPUs (AMD EPYC), summing to 30 s.", "Its runs, timed or not, include those on the perfect crystal, and the semilocal search for the defect's structures."]}}